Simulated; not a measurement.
{"formula": "Cd5TeSe4", "space_group": "P3m1", "property": "lattice thermal conductivity", "of": {"temperature_K": 600}, "method": {"name": "the phonons' Boltzmann equation with three-phonon, four-phonon and isotope scattering, and wave-like tunnelling between branches, on forces from r²SCAN+rVV10", "program": "The DFT code, phono3py 4.13 and FourPhonon 1.3, with our own scripts for the force constants", "known_error": "In our tests near 300 K, some in PBEsol, crystals that were too anharmonic for this method or had imaginary modes came out at 0.3 to 4 times the measured value."}, "notes": ["Te and Se are ordered here on sites with like surroundings, over which a real sample may mix them at random. The conductivity is the ordered model's. Scattering by disorder is left out, so the disordered alloy's may be several times lower, above all where it mixes unlike masses.", "An element's sites are numbered in the order in which the structure lists them.", "Wavevectors q are in the reciprocal axes of the conventional cell.", "The values leave out spin–orbit coupling.", "The remaining notes are on the crystal's structure and ground state.", "The ground state's band edges weren't searched for again with spin–orbit coupling, so its gap with that may be too wide. The ground state's two gaps alone don't show whether spin–orbit coupling has inverted the bands.", "With spin–orbit coupling a gap in r²SCAN+rVV10 is usually too narrow, unless the bands are inverted, so it needn't be nearer the real one than the gap without."], "caution": "Some of these results are doubtful; see the notes after them.", "values": {"conductivity_W_per_m_K": null}, "structure": {"cell": {"a": 4.374, "c": 35.711}, "sites": [["Cd", "1a", 0, 0, 0], ["Cd", "1a", 0, 0, 0.1949], ["Cd", "1a", 0, 0, 0.3898], ["Cd", "1a", 0, 0, 0.5847], ["Cd", "1a", 0, 0, 0.7922], ["Cd", "1b", "1/3", "2/3", 0.0975], ["Cd", "1b", "1/3", "2/3", 0.2923], ["Cd", "1b", "1/3", "2/3", 0.4872], ["Cd", "1b", "1/3", "2/3", 0.6817], ["Cd", "1b", "1/3", "2/3", 0.8895], ["Te", "1a", 0, 0, 0.7133], ["Te", "1a", 0, 0, 0.921], ["Se", "1a", 0, 0, 0.1207], ["Se", "1a", 0, 0, 0.3155], ["Se", "1a", 0, 0, 0.5104], ["Se", "1b", "1/3", "2/3", 0.0233], ["Se", "1b", "1/3", "2/3", 0.2181], ["Se", "1b", "1/3", "2/3", 0.413], ["Se", "1b", "1/3", "2/3", 0.6078], ["Se", "1b", "1/3", "2/3", 0.8156]], "relaxed_in": "r²SCAN+rVV10", "starting_structure": "a calculated one from the Alexandria database"}, "ground_state": {"method": "r²SCAN+rVV10", "program": "dft", "energy_above_hull_meV_per_atom": 12, "magnetic_order": "none"}, "notes_on_the_results": {"notes": ["The conductivity isn't settled, since in displacements as large as thermal motion's at 600 K the cubic forces are 34.8% of the harmonic ones, and we trust force constants of the lattice at rest only up to 30%. Its phonons' widths are on average 7.8% of their frequencies. The fitted force constants give no imaginary phonon.", "The solution itself came to 1.31 W/(m K), as a mean over directions. That and the figures below may be far off, and count as no values. In our tests, crystals that were too anharmonic mostly came out at 0.4 to 0.9 times their measured conductivities, but CuI at 4 times. The force constants were fitted to the forces in 70 randomly displaced supercells, with Born charges found by perturbation theory with r²SCAN.", "By direction, the solution came to 1.36 W/(m K) in the plane of a and b, and 1.22 along c.", "The heat capacity is 1.39 MJ/(m³ K). In displacements as large as classical thermal motion's, the cubic forces are 35% of the harmonic ones. The strongest bonds set that figure, which says little of a loosely held atom. Over all the modes, most of which carry little heat, the phonons' widths are on average 7.8% of their frequencies, and would be 4.7% without four-phonon scattering. Four-phonon collisions make 41% of the scattering of those that carry the heat.", "Half of the heat is carried by phonons below 28 cm⁻¹, and nine tenths below 86, in a spectrum that reaches 201 and whose widest gap runs from 130 to 146. Half is carried by free paths of over 19 nm, in modes that hold 1.2% of the heat capacity. Half is carried by phonons that are faster than 1.4 km/s, and half by those that live longer than 9.9 ps. These medians follow whichever modes still carry the heat, so more scattering can raise them.", "By frequency, in steps of 20 cm⁻¹ from zero, the shares of the heat are 33, 36, 15, 4, 5 and 6%, with 1% above 120. By branch, counted from the lowest at each wavevector, the first 6 carry 11, 14, 6, 8, 8 and 3%, and the other 54 together 50%.", "These are the 8 modes with the largest shares of the heat on this mesh of 363 wavevectors, each with its number of equivalent wavevectors, its frequency, speed and lifetime, and their joint share: branch 5 at q = (0, 0, 1/3), ×2, 12 cm⁻¹, 3.8 km/s, 140 ps, 4.6%; branch 2 at q = (1/11, 0, 0), ×6, 12 cm⁻¹, 1.5 km/s, 64 ps, 3.4%; branch 1 at q = (1/11, 0, 0), ×6, 11 cm⁻¹, 1.3 km/s, 78 ps, 3.2%; branch 2 at q = (1/11, 0, 1/3), ×6, 12 cm⁻¹, 1.3 km/s, 72 ps, 2.6%; branch 9 at q = (1/11, 0, 0), ×6, 28 cm⁻¹, 3.3 km/s, 9.1 ps, 2.4%; branch 1 at q = (1/11, 0, 1/3), ×6, 12 cm⁻¹, 1.4 km/s, 54 ps, 2.3%; branch 10 at q = (0, 0, 1/3), ×2, 24 cm⁻¹, 3.7 km/s, 42 ps, 2.2%; branch 1 at q = (0, 1/11, 1/3), ×6, 12 cm⁻¹, 1.4 km/s, 50 ps, 2.1%. The modes nearest Γ also stand for the longer waves that the mesh misses, so their shares, and those of the lowest frequencies, depend on the mesh. The four-phonon rates are sampled at random, so the lifetime and share of a mode that is scattered mostly that way can be far off.", "It would be 116% higher without four-phonon scattering, the same with one isotope of each element, and 1% lower by relaxation times, which treat every collision as resisting the flow. The rise without four-phonon scattering is more than those collisions' share suggests, partly since it rests on modes with little other scattering, which are sampled coarsely. Tunnelling between modes gives 15% of it, or 0.20 W/(m K), which is left out of the shares of the heat above. Our own correction for the longest sound waves, which phono3py's mesh samples poorly, gives 5% of the conductivity. In grains of 100 nm, whose walls scatter every phonon, it is 1.01 W/(m K), or 77% as much. That includes 0.20 W/(m K) of tunnelling, which was calculated again with the walls' scattering added to the modes' widths. Of the heat in those grains, tunnelling aside, half is carried below 34 cm⁻¹ and nine tenths below 96, and the lowest three branches carry 24%. With tunnelling, the conductivity within such a grain is 1.09 W/(m K) along a, 1.09 along b and 0.85 along c. Tunnelling isn't calculated again for the mean values without four-phonon scattering and with one isotope of each element, but is held at 0.20 W/(m K).", "By the fitted force constants, the lowest optical mode at Γ is 13 cm⁻¹, moving the atoms mostly perpendicular to c, with 57% of its kinetic energy on Cd (11% on Cd4 and 11% on Cd6), 31% on Se and 12% on Te (10% on Te1); and the lowest mode of the waves that double the cell, at A, is 6 cm⁻¹, moving the atoms mostly perpendicular to c, with 58% of its kinetic energy on Cd (11% on Cd3 and 10% on Cd8) and 36% on Se. Under 40 cm⁻¹ the fit can be off by tens of cm⁻¹, and can hide a weak instability. A mode can be low because its atoms are heavy, so these shares needn't show which atom is held most loosely.", "At 600 K its phonons are strongly damped. Heat then also shifts their frequencies, which is left out, and can change the value by a third or more.", "In its harmonic spectrum, by frozen waves, a mode at Γ or on the zone's boundary is too soft, beside the calculation's noise, to be sure of its frequency or that it's real.", "The remaining notes are on the crystal's structure and ground state.", "In r²SCAN+rVV10, a gap as narrow as this crystal's is often half the real one, or less."]}, "run_times": {"this_property": ["Drawing of randomly displaced supercells: 2 s on 4 vCPUs (AMD EPYC).", "r²SCAN+rVV10 single point, 74 runs: from 58 s (80 atoms, 12 k-points) to 2.5 min (100 atoms, 12 k-points) on 16 vCPUs (AMD EPYC), summing to 2.0 h.", "r²SCAN DFPT permittivity and Born charges with their ground state (20 atoms, 144 k-points, further k-points of its own for the field's response): 3.2 min on 16 vCPUs (AMD EPYC).", "phono3py and FourPhonon, phonon Boltzmann transport with three-phonon scattering and randomly sampled four-phonon processes, after a fit of force constants to given forces (20 atoms, 363 three-phonon q-points): 7.9 min on 16 vCPUs (AMD EPYC).", "Together these used 34 vCPU-hours."]}}